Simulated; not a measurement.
{"formula": "HfCoAs", "space_group": "Pnma", "property": "relaxed structure and formation energy", "method": {"name": "r²SCAN", "program": "dft", "known_error": "On compounds other than oxides and halides in our tests, it missed measured formation enthalpies by 0.06 eV per atom and volumes by 1.6% on average. Its competing phases and elements may have used any of our builds. Put on one zero, their energies agreed within 0.13 meV per atom in nine of ten, but about one magnetic run in fifty ended in another state."}, "notes": ["A learned potential took the relaxation's first steps, and DFT finished it. No distortion of lower symmetry was looked for, except any that an order of spins or orbitals brings, so the crystal may be unstable against one.", "The values with spin–orbit coupling rest on a further run, with no atom moved. All the others leave it out.", "The hull is built from a list of measured and predicted phases of these elements, in the same method. Most of those were relaxed by a learned potential and then loosely by DFT, which in a few left the potential's cell as it was.", "In our tests the cohesive energies of 22 transition metals missed by 0.4 eV per atom on average, and a compound carries its elements' errors in proportion.", "A real form can lie above another if it is made at high pressure or temperature. DFT can also misrank two forms, as r²SCAN puts rutile above anatase, and hcp Co above bcc.", "r²SCAN puts the magnetic metals Cr, Fe and Co too low in energy beside many of their compounds, so one that has been made can seem unstable, most of all where that element is among its competing phases. In our tests, the formation energies of CoSb, Co₂P, Zr₂Co, HfCo₂, FeGe, FeSi and Cr₃Si lay about 0.1 to 0.2 eV per atom above measured ones, but those of Pt's alloys with Cr or Fe (CrPt₃, FePt, FePt₃ and Fe₃Pt) lay about as far below."], "caution": "Some of these results are doubtful; see the notes after them.", "structure": {"cell": {"a": 6.431, "b": 3.797, "c": 7.195}, "sites": [["Hf", "4c", 0.0193, 0.25, 0.1875], ["Co", "4c", 0.1377, 0.25, 0.5637], ["As", "4c", 0.2683, 0.25, 0.8849]], "relaxed_in": "r²SCAN", "before_relaxation": {"source": "a calculated one from the Materials Project", "space_group": "Pnma", "cell": {"a": 6.423, "b": 3.795, "c": 7.188}, "sites": [["Hf", "4c", 0.0191, 0.25, 0.1876], ["Co", "4c", 0.1385, 0.25, 0.5638], ["As", "4c", 0.2683, 0.25, 0.8853]]}}, "values": {"formation_energy_eV_per_atom": -0.771, "energy_above_hull_meV_per_atom": 46, "cohesive_energy_eV_per_atom": 5.42, "band_gap_eV": 0.0, "states_at_fermi_level_per_eV_per_atom": 0.1, "unenhanced_sommerfeld_coefficient_mJ_per_K2_per_mol_of_atoms": 0.25, "density_g_per_cm3": 11.81, "volume_Å3_per_atom": 14.64, "magnetic_order": "none", "formation_energy_with_spin_orbit_eV_per_atom": -0.771, "band_gap_with_spin_orbit_eV": 0.0, "states_at_fermi_level_with_spin_orbit_per_eV_per_atom": 0.1, "dimensions_of_bonding": 3, "is_polar": false, "nearest_neighbours_Å": {"Co–As": 2.37, "Hf–As": 2.7}, "neighbours": {"Hf": "5 As (3 at 2.70 and 2 at 2.74 Å), 6 Co at 2.80 to 3.05 Å and 4 Hf (2 at 3.31 and 2 at 3.34 Å) [1 more As at 3.47 Å]", "Co": "4 As (2 at 2.37, 1 at 2.40 and 1 at 2.46 Å), 2 Co at 2.75 Å and 6 Hf at 2.80 to 3.05 Å [CoAs₄ tetrahedron, angles 101 to 115°]", "As": "4 Co (2 at 2.37, 1 at 2.40 and 1 at 2.46 Å) and 5 Hf (3 at 2.70 and 2 at 2.74 Å)"}, "lowest_mixture_of_other_formulas": [{"formula": "HfAs", "space_group": "P6_3/mmc", "share_of_atoms": 0.667, "formation_energy_eV_per_atom": -1.151, "structure_is_from": "the Materials Project"}, {"formula": "Co", "share_of_atoms": 0.333}], "energy_above_that_mixture_meV_per_atom": -4}, "notes_on_the_results": {"notes": ["The states at the Fermi level are averaged over about 0.1 eV. Its bands overlap so little that this average may be what gives it most of them, so they and the Sommerfeld coefficient are only rough.", "Through its 5 As, Hf shares edges with 6 Hf and 6 Co, and corners with 8 Hf (Hf–As–Hf 136 to 137°) and 8 Co. Through its 4 As, Co shares edges with 6 Hf and 2 Co, and corners with 8 Hf and 8 Co (Co–As–Co 106 to 127°).", "The formation energy is relative to hcp Hf, ferromagnetic fcc Co (lower in r²SCAN than its usual form) and black As (not its usual form).", "The crystal lies 46 meV per atom above another structure of this formula, one from Alexandria in space group F-43m. That structure has a formation energy of −0.818 eV per atom and 16.0 Å³ per atom, and is listed with 3 atoms in its primitive cell. On its own mesh of k-points, that structure's gap is 1.5 eV in r²SCAN.", "The relaxed crystal is itself among the listed phases, one from the Materials Project, and the Materials Project or the COD lists a sample in its space group.", "No lower state came from starting with parallel or opposed spins.", "It has no gap, as the valence and conduction bands overlap, by at least 0.20 eV.", "With spin–orbit coupling it has no gap, as the valence and conduction bands overlap by at least 0.17 eV. Without it there is none, as they overlap by at least 0.20 eV. The two overlaps come from different k-points, so a change in them needn't all be the coupling's.", "Its bands, in r²SCAN, touch or overlap only slightly, and that functional can close a real gap."]}, "run_times": {"relaxation_and_ground_state": ["r²SCAN single point, 11 runs (12 atoms): from 6 s (72 k-points, light settings) to 19 s (72 k-points, spin-polarised, light settings) on 4 vCPUs (AMD EPYC), summing to 2.4 min.", "r²SCAN single point, 5 runs (24 atoms, spin-polarised, light settings): from 17 s (36 k-points) to 25 s (32 k-points) on 16 vCPUs (AMD EPYC), summing to 1.8 min.", "r²SCAN relaxation (12 atoms, 224 k-points, 7 steps): 17 s on 16 vCPUs (AMD EPYC).", "r²SCAN single point with band energies, 2 runs (12 atoms, 144 k-points): 9 s (bands at 137 k-points) and 25 s (bands at 693 k-points) on 16 vCPUs (AMD EPYC).", "r²SCAN single point with band energies, 2 runs (12 atoms, 144 k-points): 19 s (bands at 10 k-points) and 20 s (bands at 17 k-points) on 4 vCPUs (AMD EPYC).", "r²SCAN single point with density of states (12 atoms, 108 k-points, 864-point k-mesh for the density of states): 12 s on 16 vCPUs (AMD EPYC).", "r²SCAN+SOC single point with density of states (12 atoms, 108 k-points, 864-point k-mesh for the density of states): 53 s on 16 vCPUs (AMD EPYC).", "r²SCAN+SOC single point with band energies (12 atoms, 108 k-points, bands at 15 k-points): 16 s on 16 vCPUs (AMD EPYC).", "Together these used 76 vCPU-minutes."]}}